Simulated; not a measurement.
{"formula": "Ti2NiPdCu2Al2", "space_group": "P-4m2", "property": "optical response and colour of a metal", "method": {"name": "r²SCAN", "program": "dft", "known_error": "In our tests on 21 metals, its reflectance near 633 nm missed the measured one by 4 percentage points in the median, but by 19 to 28 in copper, TiN and AuAl₂, and in an earlier test by 38 in VN."}, "notes": ["The spectrum is that of independent particles, without local fields or spin–orbit coupling. The free electrons' damping isn't calculated, but taken as 0.1 eV. The transitions between bands are smeared by 0.1 eV, and their lifetimes, which would smooth peaks and dips, are left out.", "A reflectance is a flat surface's at normal incidence, and the colour is that of its mirror reflection in daylight. They and ε are means over polarisations. The film is free-standing and has that mean ε, and the sunlight is AM1.5G. The sphere is far smaller than the wavelength, and a value for a range is a mean over photon energy. The dip is the lowest clear local minimum from 390 to 750 nm, and its place is only rough.", "r²SCAN puts the filled d bands of Cu too high, so any transitions from them begin too low, in a true metal by some tenths of an eV.", "The lowest plasmon is taken as the first energy at which ε₁ rises through zero with an ε₂ under 2, or under 5 if that zero is sharp. The strongest peak of energy loss can lie far higher. Over 8 eV ε₁ often grazes zero, so the plasmon can be many eV wide, and another zero could have counted. Its energy hasn't been tested against measurement."], "values": {"unscreened_plasma_energy_of_free_electrons_eV": 3.17, "polarisation_of_plasmon_and_onset": "none, as they are those of the mean ε", "lowest_plasmon_eV": 15.61, "interband_onset_eV": null, "reflectance_percent": {"450 nm": 42, "550 nm": 43, "633 nm": 46, "650 nm": 46}, "permittivity_at_633_nm": {"ε1": 3.7, "ε2": 15}, "dip_in_reflectance": {"wavelength_nm": 420, "reflectance_percent": 40}, "interband_ε2": {"0.5 eV": 20, "0.75 eV": 39, "1 eV": 46, "1.25 eV": 31, "1.5 eV": 21, "2 eV": 15, "3 eV": 12, "5 eV": 11}, "colour_CIELAB": {"L*": 72, "a*": 2, "b*": 3, "C*": 3}, "sunlight_absorbed_by_an_opaque_piece_percent": 48, "daylight_through_a_10_nm_film_percent": 31, "width_of_hyperbolic_range_eV": 0.0, "absorption_of_a_small_sphere_in_water_um2_per_um3": {"400 to 700 nm": 14, "700 to 1350 nm": 5.8}, "mean_interband_ε2_from_800_to_2500_nm": 34}, "structure": {"cell": {"a": 4.225, "c": 6.078}, "sites": [["Ti", "2g", 0, 0.5, 0.2363], ["Ni", "1a", 0, 0, 0], ["Pd", "1c", 0.5, 0.5, 0.5], ["Cu", "1b", 0.5, 0.5, 0], ["Cu", "1d", 0, 0, 0.5], ["Al", "2g", 0, 0.5, 0.7566]], "relaxed_in": "r²SCAN", "starting_structure": "a calculated one from the Open Quantum Materials Database"}, "ground_state": {"method": "r²SCAN", "program": "dft", "energy_above_hull_meV_per_atom": 1, "magnetic_order": "none"}, "notes_on_the_results": {"notes": ["The free electrons' plasma energy is 3.17 eV (3.2 across c and 3.1 along c). The mean ε₁ first rises through zero at 0.43 eV, but with an ε₂ of 22 that is too damped to count as a plasmon. The lowest zero that is sharp, or has little loss, is the plasmon at 15.61 eV.", "Up to 8 eV, the mean ε₂ of the transitions between bands has local peaks of 46 at 1.0 eV and 18 at 3.4 eV. It is already over 1 at 0.3 eV, the lowest energy that is looked at, so no onset is given. A clear window, in which it stays under 1 just above the plasmon, is looked for only where the plasmon lies under 5 eV.", "Between 0.5 and 5 eV, a small sphere of it in water absorbs with its most prominent peak at 2.80 eV, where its cross-section for each volume is 17 μm² per μm³ and ε is 4.7 + 12i for the polarisation that absorbs most. By 5 eV that cross-section has risen further, to 45. The sphere's plasmon needs ε₁ near −3.5 and a small ε₂.", "From 4.32 eV to 4.73 eV, ε₁ is negative for one polarisation and positive for another, and that is the widest of several such stretches. But to count as hyperbolic it has to be larger in size than ε₂ in both, and no such range is 0.05 eV wide. Within that stretch it comes nearest at 4.45 eV, where ε is −0.59 + 12i across c and 0.55 + 12i along c."]}, "run_times": {"this_property": ["r²SCAN single point with independent-particle optics (8 atoms, 500 k-points, 109 bands, k·p interpolation between the k-points): 73 s on 4 vCPUs (AMD EPYC)."]}}